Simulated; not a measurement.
{"formula": "Cd2ZnO3", "space_group": "Imm2", "property": "piezoelectric response", "method": {"name": "r²SCAN, from the Berry phases and stresses of strained cells, the Born charges and the vibrations at Γ, at 0 K", "program": "dft", "known_error": "In our tests of r²SCAN on three crystals like wurtzite, d₃₃ was 2 to 20% from the measured one, and a soft crystal's coefficients, or those whose electrons' and atoms' parts largely cancel, can be much further off."}, "notes": ["The coefficients are the independent ones of one domain, in Voigt's notation, with x along a and y in the plane of a and b. e is for a held strain, and d for a free crystal.", "The remaining notes are on the crystal's structure and ground state.", "The gap of an oxide of Zn, Cd, In or tetravalent Sn in r²SCAN is often half the real one."], "caution": "Some of these results are doubtful; see the notes after them.", "structure": {"cell": {"a": 3.42, "b": 10.414, "c": 4.924}, "sites": [["Cd", "4d", 0, 0.3369, 0], ["Zn", "2a", 0, 0, 0.0044], ["O", "2b", 0, 0.5, 0.7157], ["O", "4d", 0, 0.1548, 0.7773]], "relaxed_in": "r²SCAN", "starting_structure": "a calculated one from the Alexandria database"}, "values": {"largest_longitudinal_e_C_per_m2": null, "largest_longitudinal_d_pC_per_N": null, "largest_shear_d_pC_per_N": null, "size_of_hydrostatic_d_pC_per_N": null, "largest_longitudinal_g_mV_m_per_N": null, "largest_thickness_coupling_k2_percent": null, "largest_shear_thickness_coupling_k2_percent": null, "largest_clamped_film_e31f_C_per_m2": null, "largest_harvesting_figure_GPa": null, "e_C_per_m2": null, "d_pC_per_N": null}, "ground_state": {"method": "r²SCAN", "program": "dft", "energy_above_hull_meV_per_atom": 77, "magnetic_order": "none"}, "notes_on_the_results": {"notes": ["The numbers that follow are only as calculated, and are too unsure to count as results. In r²SCAN the least direct gap is only 0.23 eV, under our limit of 0.3 eV, below which the response to a field may not be converged.", "Piezoelectric stress coefficients, with x along a and y in the plane of a and b: e₁₅ = 1.00, e₂₄ = −0.95, e₃₁ = 0.81, e₃₂ = −0.90 and e₃₃ = 0.10 C/m². Strain coefficients, for a free crystal, as calculated but too unsure to count: d₁₅ = 29.5, d₂₄ = −25.3, d₃₁ = 8.0, d₃₂ = −13.7 and d₃₃ = 6.4 pC/N.", "Elastic constants, with the atoms free and no field: C₁₁ = 155, C₁₂ = 81.9, C₁₃ = 108, C₂₂ = 170, C₂₃ = 120, C₃₃ = 135, C₄₄ = 37.6, C₅₅ = 33.9 and C₆₆ = 9.1 GPa.", "The longitudinal e is largest in size along (x, y, z) = (0.81, 0.00, 0.59), at +1.10 C/m². Of that, −0.79 comes from the electrons with the atoms held, and +1.89 from the atoms' shifts, to which the vibration at 338 cm⁻¹ (85% O, by kinetic energy) gives +1.24.", "A plate's most nearly longitudinal thickness vibration has a coupling k² of up to 6.2%, with the plate's normal along (x, y, z) = (0.81, 0.00, 0.59). Along it, the static permittivity with the cell held is 12.8, and the stiffness against stretching is 162 GPa. A shear thickness vibration's k² is up to 20.4%, with the normal along a. Its motion is along (x, y, z) = (0.00, 0.00, 1.00), with an e of 1.00 C/m² in size and a stiffness at zero field of 33.9 GPa. The static permittivity along that normal is 13.0.", "In a film that its substrate holds in the plane, the transverse coefficient e₃₁,f, which is the charge on its faces for a stretch in the plane, is up to 1.24 C/m² in size, with the film's normal along (x, y, z) = (0.84, 0.00, 0.54). With that normal, e₃₁,f is −1.24 C/m² for a stretch along (x, y, z) = (0.00, 1.00, 0.00), against −1.15 for one across that. Of the −1.24, +0.87 comes from the electrons with the atoms held, and −2.11 from the atoms' shifts, to which the vibration at 338 cm⁻¹ (85% O, by kinetic energy) gives −1.14. The harvesting figure e₃₁,f²/ε is up to 12.6 GPa, with the normal along (x, y, z) = (0.84, 0.00, 0.55), where the film's relative permittivity is 13.8.", "In size, the largest longitudinal d is 15.9 pC/N, along (x, y, z) = (0.77, 0.00, 0.63). The largest voltage coefficient g of a plate with electrodes on its faces, which is d over the free crystal's permittivity, both along its normal, is 114 mV m/N, along (x, y, z) = (0.76, 0.00, 0.65). The largest shear coefficient of any cut is 29.5 pC/N in size, with the field along a, and the shear in a plane that contains the field. The hydrostatic coefficient, which is the polarisation that an equal pressure on all sides gives, is 0.8 pC/N in size. For a field along the polar axis, in whichever sense gives the larger result, the least of the three principal strain coefficients is −8.0 pC/N."]}, "run_times": {"this_property": ["r²SCAN DFPT Γ-point phonons, permittivity and Born charges with their ground state (6 atoms, 480 k-points, 2,592-point k-mesh for the density and further k-points of its own for the field's response): 74 s on 16 vCPUs (AMD EPYC).", "r²SCAN single point with Berry-phase polarisation (6 atoms, 13×13×13 k-mesh): 94 s on 4 vCPUs (AMD EPYC).", "r²SCAN single point with Berry-phase polarisation, 6 runs (6 atoms, 13×13×13 k-mesh): 38 to 58 s each on 16 vCPUs (AMD EPYC), summing to 4.6 min.", "Together these used 1.7 vCPU-hours."]}}